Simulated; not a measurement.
{"step": "SiHBr3* → SiHBr2* + Br*", "face": "tetragonal MoSi₂(110)", "about": "Part of a network of reactions for the thermal atomic layer deposition of MoSi2 on itself. The slab was cut from the crystal at rev-vdW-DF2's lattice (a = 3.215, c = 7.867 Å), and is 6.8 Å thick, with its lowest 50% of atoms held and Mo and Si outermost. In rev-vdW-DF2 its surface energy is 8% above that of the lowest face that was tried, (112), at chemical potentials midway between those of the film's equilibria with its two neighbouring solids. In rev-vdW-DF2's tests of this slab with Cl, CO and an adatom, a finer k-mesh than the energies' moved an energy of adsorption by up to 0.005 eV (0.2%), a wider cell (where the site was the same) by 0.007 eV (0.3%), and more held layers by 0.04 eV (2.1%), where the percentages are of those energies' mean size. The film is taken to be this form of the crystal, though it may grow in another, or be amorphous.", "method": "Plane-wave PAW DFT in our DFT code. rev-vdW-DF2 made the structures and vibrations, from starts that learned potentials proposed, and r²SCAN+rVV10, optB88-vdW and RPBE are single points on those structures. optB88-vdW is close kin to rev-vdW-DF2, so their agreement shows little, and RPBE has no dispersion, so it binds large fragments too weakly. A star marks what is adsorbed. Each fragment is alone in its cell on a clean face, where a film that grows is crowded and rough. Energies are electronic, with no zero-point energy unless they say so. The slab is Mo28Si56, with its lowest 42 atoms held, in a cell of 1.25 nm² by 25 Å, with a dipole correction. Its k-mesh is 2×2 shifted for structures and 3×3 for energies, which are extrapolated from a Gaussian smearing of 0.2 eV. Each energy had a search for lower electronic states. rev-vdW-DF2's also tested for a magnet, and the other methods have spin only where it found one. Wavenumbers are with the slab held still, so by the reduced mass the stretch of a bond to one of its atoms is too low, by up to about half where that atom is much the lighter. Reactants and products are each at their lowest found, and apart, from runs that aren't among those timed here. For a metal complex that any cycle doses, a whole silane, H2, O2, O3 and N2O, that is only among the forms in which it lands from the gas. Free molecules and solids were relaxed in rev-vdW-DF2 too, in cells and meshes of their own, and each method has one cutoff for them and the slab. Atoms count as bonded within 1.22 times the sum of their covalent radii plus 0.1 Å, and hollows of different stacking aren't told apart.", "search": "The learned potential PET-MAD began 18 scans and 40 guesses with the bonds half made, and refined the lowest, which it also tried at 24 other places. Another learned potential climbed from 32 copies of the lowest tops. DFT tried 4 of the lowest paths, and a lower one may exist. Moves between sites and conformers are taken to be faster than the step. One calculator jumped between all these structures, which is the likely cause of any warning on its trajectory's energy.", "known_errors": ["Against 15 barriers of small molecules on Ru, Rh, Ir and NiAl, derived from measurements (three are those of functionals that match molecular beams, one of them RPBE), the mean absolute error was 0.41 eV (46% of the mean size) in rev-vdW-DF2, 0.50 (55%) in r²SCAN+rVV10, 0.35 (39%) in optB88-vdW and 0.16 (18%) in RPBE. On average rev-vdW-DF2 put the 7 from the gas 0.56 eV (77%) too low, the 5 splittings on the surface 0.29 eV (31%) too low and the 3 recombinations 0.28 eV (22%) too high. In rev-vdW-DF2, 29 differences between them of over 0.2 eV (0.87 on average) were 58% off, and 86% had the right sign. So rev-vdW-DF2 missed our pass mark (0.2 eV and 25%, with differences under 50% off and 85% right in sign). RPBE met it. Trends between faces are barely tested. No measured case had a halogen, a precursor or a large ligand, or was on Mo or a silicide.", "A random 162 steps were searched again on PET-MAD alone, about three times as hard and from another seed. In rev-vdW-DF2 its top was over 0.1 eV lower (about 14% of a typical barrier) in 24, and that much higher in 11. Only 10 of the lower ones were converged saddles that lead to the products, and those were at most 0.5 eV lower.", "As a test of the program alone, VASP made r²SCAN+rVV10 single points on the same structures for 1099 steps of smaller fragments without spin. Its barriers differed from our DFT code's by a mean 0.004 eV (0.6% of their mean size), and by at most 0.03."], "outcome": "The top is a saddle that was converged on DFT's forces, with a negative curvature along its mode. DFT relaxations from its two sides gave the structures before and after it. Those could stop at 0.05 eV/Å, so either may be a shelf and no true minimum. The saddle's mode hardly changes the reacting Si–Br distance, so it's mainly another motion, such as a turn, a slide or an approach to the slab.", "top_above_the_reactants_eV": {"rev-vdW-DF2": 0.27, "r²SCAN+rVV10": 0.3, "optB88-vdW": 0.32, "RPBE": 0.34, "range": "0.07 eV, 23% of their mean size (0.05 eV without RPBE)"}, "top_above_the_free_molecule_eV": {"rev-vdW-DF2": -2.14, "r²SCAN+rVV10": -2.01, "optB88-vdW": -2.11, "RPBE": -0.58, "range": "1.56 eV, 91% of their mean size (0.13 eV without RPBE)", "signs": "agree"}, "reaction_energy_eV": {"rev-vdW-DF2": -0.41, "r²SCAN+rVV10": -0.39, "optB88-vdW": -0.38, "RPBE": -0.41, "range": "0.03 eV, 8% of their mean size (0.03 eV without RPBE)", "signs": "agree"}, "rates": {"about": "By transition-state theory, at kT/h over the highest in free energy of the top and the two sides, with no tunnelling, diffusion or count of equivalent paths. Where two fragments meet, a constant is per site, and is to be multiplied by both coverages. The adsorbate's atoms vibrate harmonically on a rigid slab, with imaginary modes and those under 50 cm⁻¹ raised to that, which understates the entropy of what is loosely bound.", "°C": [200, 300, 400], "forward": {"rev-vdW-DF2_zero_point_change_to_the_top_eV": -0.03, "rev-vdW-DF2_prefactor_over_the_top_at_300_°C_per_s": "7.6e+12", "log10_rate_constant_per_s": {"rev-vdW-DF2": [10.3, 10.8, 11.1], "r²SCAN+rVV10": [9.9, 10.5, 10.9], "optB88-vdW": [9.8, 10.4, 10.8], "RPBE": [9.6, 10.2, 10.6], "range": [0.7, 0.6, 0.5], "range_without_RPBE": [0.5, 0.4, 0.3]}}, "backward": {"rev-vdW-DF2_zero_point_change_to_the_top_eV": -0.01, "rev-vdW-DF2_prefactor_over_the_top_at_300_°C_per_s": "3.8e+12", "log10_rate_constant_per_s": {"rev-vdW-DF2": [5.4, 6.6, 7.5], "r²SCAN+rVV10": [5.3, 6.6, 7.5], "optB88-vdW": [5.3, 6.6, 7.5], "RPBE": [4.6, 6.1, 7.0], "range": [0.8, 0.5, 0.5], "range_without_RPBE": [0.1, 0.0, 0.0]}}, "from_the_gas": {"about": "Of an ideal gas that is trapped at every collision, and then either leaves or takes this step, on 15 sites a nm².", "collisions_per_site_and_s_at_10_Pa": [4900.0, 4500.0, 4100.0], "log10_chance_per_collision": {"rev-vdW-DF2": [0.0, 0.0, 0.0], "r²SCAN+rVV10": [0.0, 0.0, 0.0], "optB88-vdW": [0.0, 0.0, 0.0], "RPBE": [0.0, -0.1, -0.2], "range": [0.0, 0.1, 0.2], "range_without_RPBE": [0.0, 0.0, 0.0]}}}, "in_rev-vdW-DF2": {"apart": {"SiHBr3*": "Br to 1 Mo (×3); Si to 1 Si", "Br*": "Br to 1 Mo", "SiHBr2*": "Br to 1 Mo (×2); Si to 1 Mo and 1 Si"}, "along_the_path": {"before": {"eV_against_the_top_on_the_structures_mesh": -0.28, "parting_Si2–Br5_Å": 2.5, "bonded": "Br to 1 Mo (×3); Si to 1 Si"}, "top": {"eV_against_the_top_on_the_structures_mesh": 0.0, "parting_Si2–Br5_Å": 2.56, "bonded": "Br to 1 Mo (×3); Si to 1 Si"}, "after": {"eV_against_the_top_on_the_structures_mesh": -0.54, "parting_Si2–Br5_Å": 3.28, "bonded": "Br to 1 Mo (×3); Si to 2 Mo and 2 Si"}}, "at_the_top": {"bonds_to_the_slab_Å": {"Br1–Mo(s)": [2.79], "Si2–Si(s)": [2.33], "Br4–Mo(s)": [2.7], "Br5–Mo(s)": [2.69]}, "own_bonds_Å": {"Br1–Si2": 2.53, "Si2–H3": 1.5, "Si2–Br4": 2.54, "Si2–Br5": 2.56}, "bader_charge_e": -0.91, "bader_charges_e": {"Br1": -0.5, "Si2": 1.24, "H3": -0.59, "Br4": -0.53, "Br5": -0.53}, "work_function_eV": {"clean": 4.45, "with_it": 4.75}, "d_band_centre_of_the_bonded_atoms_when_clean_eV": -0.11, "largest_move_of_a_slab_atom_Å": 0.11, "wavenumbers_cm-1": "111i 38 48 53 79 90 110 129 131 138 186 284 412 840 2097", "structure_Å": "Br1 0.00 0.00 2.72; Si2 -2.46 0.46 2.32; H3 -3.43 0.65 3.45; Br4 -3.18 -1.97 2.55; Br5 -2.24 3.00 2.55; Mo(s) 0.47 -0.10 -0.03; Si(s) -2.11 0.40 0.02; Mo(s) -3.82 -1.66 -0.05; Mo(s) -2.93 2.95 -0.05"}}, "notes": ["Past the top further bonds part, to give SiHBr* + 2 Br*, so the path doesn't end at the equation's products, and any backward rate follows only from detailed balance."], "doubts": ["Some of these results are doubtful; see the notes after them."], "notes_on_the_results": {"doubts": ["On PET-MAD the molecule broke as it landed in 14 of 112 tries, so it probably also has a faster way to split than this one."]}, "run_times": ["a search for a fragment's poses with the learned potential PET-MAD (89 atoms): 753 s on 16 vCPUs (AMD EPYC).", "a search for a step's saddles with the learned potential PET-MAD (89 atoms): 828 s on 16 vCPUs (AMD EPYC).", "rev-vdW-DF2 search for a saddle and its ends in our DFT code, with the learned potential PET-MAD choosing the steps, 2 runs (89 atoms): 804 to 2,652 s each on 16 vCPUs (Intel Xeon).", "rev-vdW-DF2 relaxation of a slab in our DFT code (84 atoms): 23 s on 16 vCPUs (AMD EPYC).", "rev-vdW-DF2 single point on a slab in our DFT code, with a search for lower electronic states, 3 runs (84 to 89 atoms): 23 to 313 s each on 16 vCPUs (AMD EPYC).", "r²SCAN+rVV10 single point on a slab in our DFT code, with a search for lower electronic states, 2 runs (84 to 89 atoms): 89 to 280 s each on 16 vCPUs (AMD EPYC, Intel Xeon).", "optB88-vdW single point on a slab in our DFT code, with a search for lower electronic states, 2 runs (84 to 89 atoms): 34 to 111 s each on 16 vCPUs (AMD EPYC, Intel Xeon).", "RPBE single point on a slab in our DFT code, with a search for lower electronic states, 2 runs (84 to 89 atoms): 37 to 50 s each on 16 vCPUs (AMD EPYC).", "searches for saddles and their ends with a learned potential, and not DFT (89 atoms): 23 s on one shared H100.", "rev-vdW-DF2 force constants of an adsorbate by finite differences in our DFT code (89 atoms): 346 s on 16 vCPUs (AMD EPYC)."]}